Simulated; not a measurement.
{"material": "Hf0.5Zr0.5O2 with La on 6.25% of the cation sites and Ta on 6.25% of the cation sites, as a (001) film at 0% biaxial strain", "wanted": "its permittivity, stiffness and piezoelectric constants", "series": ["Hf0.5Zr0.5O2 with 2 X on cation sites and 2 Ta on cation sites, in a cell of 32 formula units, as a (001) film at 0% strain: the element X changes", "Fluorite oxides with 2 La on cation sites and 2 Ta on cation sites, in a cell of 32 formula units, as a (001) film at 0% strain: the host changes", "Hf0.5Zr0.5O2 with 2 La on cation sites and 2 Ta on cation sites, in a cell of 32 formula units, as a (001) film: the strain changes"], "method": "Plane-wave PAW DFT in our DFT code, at 0 K, in a neutral periodic cell of 32 formula units, Hf14Zr14La2Ta2O64, with a smooth cutoff centred at 570 eV (510 in HSE06). Structures were searched with the learned potential PET-MAD, and relaxed on the forces of r²SCAN+rVV10. The cations are in one fixed quasi-random arrangement. The search for the tetragonal phase leans against forms in which Hf and Zr lose their eighth bond, so such a form can lie lower. The film is a bulk cell with no surfaces, whose plane is held at this strain from the same composition's stress-free polar phase (positive is tensile). It can stretch and shear out of that plane. The other phases are clamped to that plane, each in the lowest of the orientations that fit it best. One that wasn't found may last in an orientation that fits less well. Values in r²SCAN, PBEsol and LDA are each relaxed again in that functional, on its own lattice. Gaps are between the last filled and the first empty level on four k-points that include Γ, after a search for lower electronic states, and HSE06's are on the r²SCAN+rVV10 structures. Optical permittivities and Born charges are by perturbation theory, on k-points that our DFT code refines. The ions' harmonic response, the stiffness and the Berry phases are by finite differences on the k-point (¼, ¼, ¼).", "definitions": "Permittivities are relative and at fixed strain, stiffnesses are at fixed field, and piezoelectric constants are the proper ones. All are those of one domain, with no part from moving walls, hopping defects or a change of phase. Axes 1, 2 and 3 are x, y and z, which lie along or near each cell's a, b and c. In the polar phase a is the long axis, and c points along the polarisation as counted from the fluorite structure. The tetragonal phase has a cell like the fluorite's, and its fourfold axis is that of its largest shift, which is usually a. d33f is along the normal of the film, with the plane across it clamped. A mean is a third of the trace. Stiffnesses are the slopes of the stress in the strained state, and C13 is that of σ3. The effective polar frequency is that at which one vibration with all the Born charges' strength would give the ions' part of the permittivity. The shifts are means along axis 3, for a field or a strain along it, and linearity is tested only there. Coordinations are Hoppe's effective ones.", "known_errors": ["Mean errors of r²SCAN+rVV10 against measurements at room temperature, with marks that were set beforehand: monoclinic and polar fluorites' static permittivity, 17% on 4 values (mark 25%); bulk yttria-stabilised zirconia's static permittivity, 21% on 4 values (mark 20%) and 44% on 1 change with doping, which misses; doped tetragonal and cubic films' static permittivity, 41% on 6 values (mark 25%), which misses; yttria-stabilised zirconia's optical permittivity, 9% on 1 value (mark 10%).", "For HfO2 and its alloys alone, the sizes were off by these amounts: static permittivity −31 to +145% (8 values).", "For ZrO2 and its alloys alone, the sizes were off by these amounts: static permittivity −11 to +27% (6 values); optical permittivity +9% (1 value).", "Laboratories differ by up to about half on these permittivities. Stiffnesses, piezoelectric constants, strained films and uncompensated vacancies weren't checked against measurements.", "Against denser k-meshes, in one or two doped cells, the semilocal permittivities, stiffnesses and e33 moved by 0.2% at most, and the shears' e by under 2%, but the one k-point splits tetragonal HfO2's two equal principal values by up to 6%.", "In 16 polar cells VASP, along our DFT code's patterns of shifts, differed on average by 2.9% in the ions' part of ε33, 3.7% in e33 and 0.6% in C33.", "In 3 doped hafnias, the standard deviation between two or three quasi-random arrangements was 0 to 2% in the monoclinic phase's mean static permittivity, 1 to 5% in the polar one's, 18 to 39% in the tetragonal one's and 7 to 43% in e33.", "In 5 doped zirconias, the standard deviation between two or three quasi-random arrangements was 0 to 1% in the monoclinic phase's mean static permittivity, 1 to 10% in the polar one's, 2 to 7% in the tetragonal one's and 3 to 32% in e33."], "doubts": ["Some of these results are doubtful; see the notes after them."], "phases": {"polar orthorhombic (Pca2₁)": {"mean_static_permittivity": {"r²SCAN+rVV10": 24.9, "r²SCAN": 25.9, "PBEsol": 26.4, "LDA": 24.7}, "static_permittivity_normal_to_the_film": {"r²SCAN+rVV10": 26.0, "r²SCAN": 27.0, "PBEsol": 26.9, "LDA": 25.2}, "static_permittivity_11_22_33": {"r²SCAN+rVV10": [21.5, 27.3, 26.0], "r²SCAN": [22.0, 28.7, 27.0], "PBEsol": [22.8, 29.4, 26.9], "LDA": [21.5, 27.4, 25.2]}, "mean_optical_permittivity": {"r²SCAN+rVV10": 4.93, "r²SCAN": 4.91, "PBEsol": 5.37, "LDA": 5.38}, "e33_C_per_m2": {"r²SCAN+rVV10": -1.69, "r²SCAN": -1.55, "PBEsol": -1.57, "LDA": -1.75}, "e31_C_per_m2": {"r²SCAN+rVV10": -1.89, "r²SCAN": -2.28, "PBEsol": -1.76, "LDA": -1.37}, "e32_C_per_m2": {"r²SCAN+rVV10": -1.62, "r²SCAN": -1.66, "PBEsol": -1.52, "LDA": -1.44}, "e15_C_per_m2": {"r²SCAN+rVV10": -0.27, "r²SCAN": -0.35, "PBEsol": -0.26, "LDA": -0.16}, "e24_C_per_m2": {"r²SCAN+rVV10": 0.72, "r²SCAN": 0.69, "PBEsol": 0.76, "LDA": 0.8}, "d33f_pm_per_V": {"r²SCAN+rVV10": -4.74, "r²SCAN": -4.3, "PBEsol": -4.52, "LDA": -4.91}, "C11_C22_C33_GPa": {"r²SCAN+rVV10": [355, 389, 370], "r²SCAN": [324, 385, 374], "PBEsol": [345, 375, 360], "LDA": [385, 396, 371]}, "C23_C13_C12_GPa": {"r²SCAN+rVV10": [132, 110, 143], "r²SCAN": [130, 99, 129], "PBEsol": [131, 112, 142], "LDA": [141, 130, 163]}, "C44_C55_C66_GPa": {"r²SCAN+rVV10": [87, 84, 122], "r²SCAN": [85, 77, 116], "PBEsol": [81, 79, 116], "LDA": [86, 87, 126]}, "gap_eV": {"r²SCAN+rVV10": 4.12, "r²SCAN": 4.14, "PBEsol": 3.62, "LDA": 3.61, "HSE06": 5.26}, "lattice_constants_A": {"r²SCAN+rVV10": [5.272, 5.079, 5.099], "r²SCAN": [5.291, 5.089, 5.114], "PBEsol": [5.263, 5.072, 5.092], "LDA": [5.216, 5.035, 5.05]}, "what_explains_them_in_r²SCAN+rVV10": {"angles_deg": [89.4, 89.7, 90.0], "volume_per_cation_site_A3": 34.13, "density_g_per_cm3": 8.271, "by_element": {"La": {"coordination": 6.8, "bond_A": 2.372, "bader_charge_e": 2.15, "mean_born_charge_e": 4.34, "shift_against_O_pm_per_MV_per_cm": 1.09, "shift_against_O_pm_per_percent_of_strain": -2.28}, "Hf": {"coordination": 6.7, "bond_A": 2.134, "bader_charge_e": 2.73, "mean_born_charge_e": 5.26, "shift_against_O_pm_per_MV_per_cm": 0.86, "shift_against_O_pm_per_percent_of_strain": -1.16}, "Zr": {"coordination": 6.7, "bond_A": 2.148, "bader_charge_e": 2.69, "mean_born_charge_e": 5.35, "shift_against_O_pm_per_MV_per_cm": 0.88, "shift_against_O_pm_per_percent_of_strain": -1.16}, "Ta": {"coordination": 6.5, "bond_A": 2.045, "bader_charge_e": 3.03, "mean_born_charge_e": 6.24, "shift_against_O_pm_per_MV_per_cm": 0.77, "shift_against_O_pm_per_percent_of_strain": -1.12}, "O": {"coordination": 3.3, "bond_A": 2.137, "bader_charge_e": -1.35, "mean_born_charge_e": -2.65}}, "mean_stress_in_the_plane_GPa": 0.1, "anions'_mean_polar_shift_A": 0.278, "effective_polar_frequency_per_cm": 292, "ions'_part_of_the_permittivity_33": {"linear": 21.1, "between fields of ±1 MV/cm": 21.1}, "with_the_ions_clamped": {"e33_C_per_m2": 0.64, "C33_GPa": 432}, "ions'_part_of_e33_C_per_m2": {"linear": -2.33, "between strains of ±0.5%": -2.33}}}, "tetragonal (P4₂/nmc)": {"orientation": "It has its fourfold axis in the film's plane.", "mean_static_permittivity": {"r²SCAN+rVV10": 55.9, "PBEsol": 58.6, "LDA": 50.6}, "static_permittivity_normal_to_the_film": {"r²SCAN+rVV10": 68.7, "r²SCAN": 64.4, "PBEsol": 67.0, "LDA": 52.3}, "static_permittivity's_principal_values": {"r²SCAN+rVV10": [20.5, 61.3, 85.9], "r²SCAN": [20.5, 58.8, 68.2], "PBEsol": [21.8, 59.5, 94.5], "LDA": [21.5, 49.6, 80.8]}, "mean_optical_permittivity": {"r²SCAN+rVV10": 4.91, "r²SCAN": 4.86, "PBEsol": 5.35, "LDA": 5.38}, "gap_eV": {"r²SCAN+rVV10": 4.27, "r²SCAN": 4.45, "PBEsol": 3.81, "LDA": 3.77, "HSE06": 5.42}, "lattice_constants_A": {"r²SCAN+rVV10": [5.272, 5.079, 5.107], "r²SCAN": [5.291, 5.089, 5.126], "PBEsol": [5.263, 5.072, 5.098], "LDA": [5.216, 5.035, 5.052]}, "share_of_Hf_and_Zr_with_eight_bonds_of_those_that_vacancies_allow": {"r²SCAN+rVV10": 0.68, "r²SCAN": 0.46, "PBEsol": 0.68, "LDA": 0.89}, "what_explains_them_in_r²SCAN+rVV10": {"angles_deg": [90.4, 88.9, 90.0], "volume_per_cation_site_A3": 34.17, "density_g_per_cm3": 8.26, "by_element": {"La": {"coordination": 7.8, "bond_A": 2.413, "bader_charge_e": 2.16, "mean_born_charge_e": 4.27, "shift_against_O_pm_per_MV_per_cm": 2.62}, "Hf": {"coordination": 6.5, "bond_A": 2.131, "bader_charge_e": 2.73, "mean_born_charge_e": 5.31, "shift_against_O_pm_per_MV_per_cm": 3.46}, "Zr": {"coordination": 6.4, "bond_A": 2.142, "bader_charge_e": 2.69, "mean_born_charge_e": 5.39, "shift_against_O_pm_per_MV_per_cm": 2.56}, "Ta": {"coordination": 5.2, "bond_A": 1.967, "bader_charge_e": 3.01, "mean_born_charge_e": 6.22, "shift_against_O_pm_per_MV_per_cm": 2.68}, "O": {"coordination": 3.1, "bond_A": 2.131, "bader_charge_e": -1.35, "mean_born_charge_e": -2.67}}, "mean_stress_in_the_plane_GPa": -0.3, "anions'_mean_tetragonal_shift_along_a_b_c_A": [0.29, 0.02, 0.09], "effective_polar_frequency_per_cm": 183, "ions'_part_of_the_permittivity_33": {"linear": 63.6, "between fields of ±1 MV/cm": 70.4}}}, "monoclinic (P2₁/c)": {"orientation": "It has its long axis (when stress-free) along the film's normal and its twofold axis in the film's plane.", "mean_static_permittivity": {"r²SCAN+rVV10": 20.0, "r²SCAN": 20.6, "PBEsol": 20.9, "LDA": 19.7}, "static_permittivity_normal_to_the_film": {"r²SCAN+rVV10": 16.5, "r²SCAN": 17.0, "PBEsol": 17.1, "LDA": 16.2}, "static_permittivity's_principal_values": {"r²SCAN+rVV10": [16.2, 21.5, 22.3], "r²SCAN": [16.7, 22.3, 22.9], "PBEsol": [16.9, 22.4, 23.4], "LDA": [15.9, 20.9, 22.2]}, "mean_optical_permittivity": {"r²SCAN+rVV10": 4.81, "r²SCAN": 4.77, "PBEsol": 5.2, "LDA": 5.22}, "gap_eV": {"r²SCAN+rVV10": 4.04, "r²SCAN": 4.03, "PBEsol": 3.51, "LDA": 3.5, "HSE06": 5.15}, "lattice_constants_A": {"r²SCAN+rVV10": [5.272, 5.079, 5.28], "r²SCAN": [5.291, 5.089, 5.321], "PBEsol": [5.263, 5.072, 5.297], "LDA": [5.216, 5.035, 5.239]}, "what_explains_them_in_r²SCAN+rVV10": {"angles_deg": [98.3, 89.9, 90.0], "volume_per_cation_site_A3": 34.97, "density_g_per_cm3": 8.072, "by_element": {"La": {"coordination": 6.6, "bond_A": 2.35, "bader_charge_e": 2.14, "mean_born_charge_e": 4.34, "shift_against_O_pm_per_MV_per_cm": 0.56}, "Hf": {"coordination": 6.6, "bond_A": 2.128, "bader_charge_e": 2.72, "mean_born_charge_e": 5.2, "shift_against_O_pm_per_MV_per_cm": 0.46}, "Zr": {"coordination": 6.7, "bond_A": 2.142, "bader_charge_e": 2.68, "mean_born_charge_e": 5.29, "shift_against_O_pm_per_MV_per_cm": 0.49}, "Ta": {"coordination": 6.5, "bond_A": 2.044, "bader_charge_e": 3.03, "mean_born_charge_e": 6.28, "shift_against_O_pm_per_MV_per_cm": 0.46}, "O": {"coordination": 3.3, "bond_A": 2.134, "bader_charge_e": -1.34, "mean_born_charge_e": -2.63}}, "mean_stress_in_the_plane_GPa": -0.9, "effective_polar_frequency_per_cm": 332, "ions'_part_of_the_permittivity_33": {"linear": 11.9, "between fields of ±1 MV/cm": 11.9}}}}, "r²SCAN+rVV10_structure_of_the_polar_phase": {"cell_A": [[10.544, 0.0, 0.0], [0.0, 10.157, 0.0], [0.052, 0.106, 10.197]], "fractional_positions": {"La": "0.9939 0.9985 0.9968; 0.4928 0.5010 0.4988", "Hf": "0.9833 0.9913 0.4990; 0.0146 0.7574 0.2517; 0.9829 0.4915 0.4999; 0.0170 0.2597 0.7447; 0.7341 0.7630 0.5040; 0.7349 0.2530 0.4971; 0.5137 0.7605 0.7534; 0.5165 0.7616 0.2467; 0.4841 0.4925 0.9993; 0.5140 0.2574 0.7512; 0.2644 0.9896 0.2493; 0.2342 0.7524 0.9974; 0.2298 0.7606 0.4982; 0.2346 0.2601 0.0023", "Zr": "0.0136 0.7541 0.7462; 0.9870 0.4912 0.0003; 0.0181 0.2605 0.2552; 0.7629 0.9915 0.7500; 0.7647 0.9886 0.2521; 0.7364 0.7583 0.0032; 0.7655 0.4914 0.2481; 0.7302 0.2587 0.0021; 0.4828 0.9916 0.9993; 0.4853 0.9917 0.5028; 0.2641 0.9883 0.7495; 0.2641 0.4885 0.7512; 0.2645 0.4932 0.2489; 0.2355 0.2568 0.5009", "Ta": "0.7666 0.4892 0.7521; 0.5136 0.2560 0.2498", "O": "0.8610 0.8459 0.8661; 0.8811 0.8561 0.6222; 0.8677 0.8551 0.3769; 0.8730 0.8429 0.1323; 0.9288 0.5802 0.8120; 0.8098 0.5864 0.5794; 0.9293 0.5904 0.3228; 0.8151 0.5854 0.0676; 0.8580 0.3581 0.8708; 0.8858 0.3575 0.6252; 0.8641 0.3575 0.3774; 0.8850 0.3572 0.1251; 0.9209 0.0986 0.7979; 0.8136 0.0873 0.5605; 0.9313 0.0911 0.3204; 0.8032 0.0967 0.0795; 0.6151 0.8857 0.8764; 0.6324 0.9067 0.6252; 0.6163 0.8900 0.3762; 0.6315 0.8951 0.1250; 0.6856 0.6442 0.8177; 0.5725 0.6838 0.5820; 0.6756 0.6501 0.3331; 0.5688 0.6581 0.0708; 0.6161 0.3976 0.8717; 0.6509 0.3830 0.6352; 0.6188 0.3754 0.3609; 0.6290 0.3916 0.1237; 0.6721 0.1530 0.8316; 0.5633 0.1642 0.5704; 0.6735 0.1538 0.3202; 0.5562 0.1631 0.0803; 0.3665 0.8540 0.8766; 0.3835 0.8564 0.6274; 0.3653 0.8590 0.3750; 0.3871 0.8552 0.1238; 0.4340 0.5906 0.8193; 0.3036 0.5996 0.5805; 0.4246 0.5972 0.2974; 0.3157 0.5843 0.0611; 0.3688 0.3553 0.8783; 0.3742 0.3435 0.6318; 0.3676 0.3441 0.3637; 0.3884 0.3510 0.1259; 0.4289 0.0900 0.8194; 0.3156 0.0856 0.5664; 0.4353 0.0957 0.3135; 0.3118 0.0865 0.0688; 0.1262 0.8771 0.8632; 0.1307 0.8932 0.6203; 0.1128 0.8951 0.3731; 0.1458 0.8781 0.1322; 0.1737 0.6453 0.8281; 0.0587 0.6613 0.5663; 0.1789 0.6577 0.3247; 0.0619 0.6597 0.0712; 0.1138 0.3851 0.8758; 0.1309 0.3953 0.6244; 0.1168 0.3947 0.3779; 0.1370 0.4037 0.1240; 0.1744 0.1499 0.8307; 0.0671 0.1590 0.5707; 0.1834 0.1549 0.3238; 0.0744 0.1794 0.0845"}}, "notes_on_the_results": {"doubts": ["In r²SCAN+rVV10, r²SCAN and PBEsol the tetragonal cell has distorted with the cell's own period, and only 46 to 68% of the Hf and Zr that could have eight bonds keep them. That can halve its permittivity. The other methods are in a less distorted form.", "The tetragonal phase's atoms moved further after its cell was relaxed, which leaves a stress of 0.5 GPa in r²SCAN."]}, "run_times": ["one phase's search with PET-MAD, and its r²SCAN+rVV10 relaxations in our DFT code, 6 runs (96 atoms): 169 to 1,197 s each on 8 vCPUs (AMD EPYC).", "one phase's r²SCAN+rVV10 relaxations in our DFT code as a clamped film, with starts and steps from PET-MAD, 3 runs (96 atoms): 149 to 342 s each on 8 vCPUs (AMD EPYC, Intel Xeon).", "r²SCAN+rVV10 relaxations and responses to fields and strains, for 3 phases, in our DFT code (96 atoms): 8,858 s on 16 vCPUs (Intel Xeon).", "the phases relaxed again in r²SCAN, in our DFT code, with steps from PET-MAD (96 atoms): 284 s on 8 vCPUs (Intel Xeon).", "r²SCAN relaxations and responses to fields and strains, for 3 phases, in our DFT code (96 atoms): 2,980 s on 16 vCPUs (AMD EPYC).", "the phases relaxed again in PBEsol, in our DFT code, with steps from PET-MAD (96 atoms): 193 s on 8 vCPUs (Intel Xeon).", "PBEsol relaxations and responses to fields and strains, for 3 phases, in our DFT code (96 atoms): 2,832 s on 16 vCPUs (Intel Xeon).", "the phases relaxed again in LDA, in our DFT code, with steps from PET-MAD (96 atoms): 212 s on 8 vCPUs (Intel Xeon).", "LDA relaxations and responses to fields and strains, for 3 phases, in our DFT code (96 atoms): 1,873 s on 16 vCPUs (Intel Xeon).", "HSE06 single points in our DFT code, with a search for lower electronic states (96 atoms): 31 s on one H100."]}